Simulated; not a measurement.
{"formula": "CuNb2O6", "space_group": "Pbcn", "property": "a calculation that gave no result", "of": {"calculation": "a core-hole calculation", "settings": {"element": "O", "functional": "hse06"}}, "method": {"name": "a core-hole calculation in HSE06, for the crystal as relaxed in r²SCAN", "program": "dft"}, "notes": ["The remaining notes are on the crystal's structure and ground state.", "r²SCAN can choose the wrong magnetic order, or give one to a crystal that really has none."], "caution": "The crystal's structure or ground state is in some doubt; see the notes after the results.", "structure": {"cell": {"a": 14.132, "b": 5.605, "c": 5.138}, "sites": [["Cu", "4c", 0, 0.1693, 0.25], ["Nb", "8d", 0.1594, 0.3152, 0.7106], ["O", "8d", 0.0843, 0.0901, 0.8448], ["O", "8d", 0.0919, 0.399, 0.3917], ["O", "8d", 0.2408, 0.3688, 0.0366]], "relaxed_in": "r²SCAN", "starting_structure": "a measured one from the Crystallography Open Database"}, "ground_state": {"method": "r²SCAN", "program": "dft", "energy_above_hull_meV_per_atom": 6, "magnetic_order": "antiferromagnetic"}, "notes_on_the_results": {"notes": ["The supercell needed more memory than a run is given here.", "The remaining notes are on the crystal's structure and ground state.", "Without a U, the gap in r²SCAN of a compound with moments on an open d shell can be several times too narrow."]}, "run_times": {"this_calculation": ["HSE06 single point (36 atoms, 24 k-points, spin-polarised): 2.6 min on 16 vCPUs (AMD EPYC).", "PBEsol+U DFPT permittivity and Born charges with their ground state (36 atoms, 50 k-points, 72-point k-mesh for the field's response in a reduced basis, spin-polarised): 13 min on 16 vCPUs (AMD EPYC).", "pydefect, image-charge correction: 2 s on 4 vCPUs (AMD EPYC).", "HSE06 ΔSCF core-level binding energy from a ground state and a core-hole run, out of memory (144 atoms, 6 k-points, spin-polarised): 40 s on 32 vCPUs (AMD EPYC).", "Together these used 4.4 vCPU-hours."]}}